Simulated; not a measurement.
{"formula": "Sr6In2P", "space_group": "P2_1/c", "property": "relaxed structure and formation energy", "method": {"name": "r²SCAN", "program": "dft", "known_error": "On alloys and other crystals with few anions or none in our tests, it missed measured formation enthalpies by 0.05 eV per atom and volumes by 1.5% on average. Its competing phases and elements may have used any of our builds. Put on one zero, their energies agreed within 0.13 meV per atom in nine of ten, but about one magnetic run in fifty ended in another state."}, "notes": ["A learned potential took the relaxation's first steps, and DFT finished it. No distortion of lower symmetry was looked for, except any that an order of spins or orbitals brings, so the crystal may be unstable against one.", "The hull is built from a list of measured and predicted phases of these elements, in the same method. Most of those were relaxed by a learned potential and then loosely by DFT, which in a few left the potential's cell as it was.", "The states at the Fermi level are averaged over about 0.1 eV.", "A label such as Sr1 counts that element's sites, in the structure's order.", "Our list of phases has no other structure of this formula, so none was compared."], "caution": "Some of these results are doubtful; see the notes after them.", "structure": {"cell": {"a": 7.546, "b": 10.65, "c": 10.919, "beta": 124.01}, "sites": [["Sr", "4e", 0.1821, 0.0376, 0.3167], ["Sr", "4e", 0.2075, 0.7503, 0.0702], ["Sr", "4e", 0.3589, 0.1358, 0.0333], ["In", "4e", 0.2721, 0.0735, 0.6741], ["P", "2a", 0, 0, 0]], "relaxed_in": "r²SCAN", "before_relaxation": {"source": "a calculated one from the Alexandria database", "space_group": "P2_1/c", "cell": {"a": 7.498, "b": 10.646, "c": 10.928, "beta": 123.05}, "sites": [["Sr", "4e", 0.1784, 0.0388, 0.3141], ["Sr", "4e", 0.204, 0.7483, 0.0686], ["Sr", "4e", 0.3628, 0.1357, 0.035], ["In", "4e", 0.279, 0.0784, 0.6774], ["P", "2a", 0, 0, 0]]}}, "values": {"formation_energy_eV_per_atom": -0.58, "energy_above_hull_meV_per_atom": 67, "cohesive_energy_eV_per_atom": 2.69, "band_gap_eV": 0.0, "states_at_fermi_level_per_eV_per_atom": 0.3, "unenhanced_sommerfeld_coefficient_mJ_per_K2_per_mol_of_atoms": 0.71, "density_g_per_cm3": 3.59, "volume_Å3_per_atom": 40.41, "magnetic_order": "ferromagnetic", "kind_of_order_is_decided_in_this_method": false, "net_moment_μB_per_formula_unit": 0.88, "dimensions_of_bonding": 3, "is_polar": false, "nearest_neighbours_Å": {"Sr–P": 2.91, "Sr–In": 3.58}, "neighbours": {"Sr1": "1 P at 2.95 Å, 3 In (1 at 3.59, 1 at 3.68 and 1 at 4.23 Å) and 7 Sr at 3.99 to 4.27 Å", "Sr2": "1 P at 2.96 Å and 3 In (1 at 3.58, 1 at 3.60 and 1 at 3.80 Å)", "Sr3": "1 P at 2.91 Å and 3 In (1 at 3.60, 1 at 3.66 and 1 at 3.68 Å)", "In": "9 Sr at 3.58 to 4.23 Å and 1 In at 4.04 Å", "P": "6 Sr (2 at 2.91, 2 at 2.95 and 2 at 2.96 Å) [PSr₆ octahedron, angles 85 to 95°]"}, "shortest_distances_of_other_pairs_Å": {"Sr–Sr": 3.88}, "lowest_mixture_of_other_formulas": [{"formula": "Sr28In11", "space_group": "Imm2", "share_of_atoms": 0.502, "formation_energy_eV_per_atom": -0.388, "structure_is_from": "the Materials Project"}, {"formula": "Sr5P3", "space_group": "P6_3/mcm", "share_of_atoms": 0.296, "formation_energy_eV_per_atom": -1.198, "structure_is_by_analogy": true}, {"formula": "Sr3In2", "space_group": "C2/c", "share_of_atoms": 0.201, "formation_energy_eV_per_atom": -0.484, "structure_is_by_analogy": true}], "energy_above_that_mixture_meV_per_atom": 67}, "notes_on_the_results": {"notes": ["A rougher run with slight opposed spins ended close enough in energy to parallel spins that those may not be the lowest, so the kind of order isn't decided.", "The formation energy is relative to fcc Sr (ferromagnetic in r²SCAN, unlike the real metal; the moments lower that metal by about 8 meV per Sr atom), tetragonal In and black P (measured enthalpies usually start from red P or else from white P, which lies higher).", "DFT often gives a metal weak moments that the real one lacks, so this one's may not be real."]}, "run_times": {"relaxation_and_ground_state": ["The learned potential PET-MAD, first guess at the structure, which DFT may not use (18 atoms): 11 s on 4 vCPUs (AMD EPYC).", "r²SCAN single point (18 atoms, 16 k-points, spin-polarised): 77 s on 4 vCPUs (Intel Xeon).", "r²SCAN single point, 9 runs (light settings): from 9 s (18 atoms, 48 k-points) to 2.0 min (36 atoms, 24 k-points, spin-polarised) on 16 vCPUs, summing to 7.6 min.", "r²SCAN relaxation, 4 runs (18 atoms): from 12 s (120 k-points, 2 steps) to 1.9 min (60 k-points, spin-polarised, 6 steps) on 16 vCPUs, summing to 3.2 min.", "r²SCAN single point with band energies, 2 runs (18 atoms, 120 k-points, spin-polarised): 60 s (bands at 115 k-points) and 3.1 min (bands at 40 k-points) on 16 vCPUs.", "Together these used 4.1 vCPU-hours."]}}